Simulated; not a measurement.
{"formula": "BaScS2F", "space_group": "P4/mmm", "property": "lattice thermal conductivity", "of": {"temperature_K": 600}, "method": {"name": "the phonons' Boltzmann equation with three-phonon, four-phonon and isotope scattering, and wave-like tunnelling between branches, on forces from r²SCAN", "program": "The DFT code, phono3py 4.13 and FourPhonon 1.3, with our own scripts for the force constants", "known_error": "In our test of r²SCAN near 300 K on 7 crystals with such strongly damped phonons, it was typically a factor of 1.4 from the measured value, and mostly too low."}, "notes": ["The crystal is taken as perfectly ordered, and any mixing of its elements on one kind of site, as in a solid solution, would usually lower the conductivity, and greatly if their masses differ widely.", "The conductivity is a mean over directions, for the perfect lattice as it is at 0 K, whether or not that survives to this temperature.", "The force constants were fitted to the forces in 102 randomly displaced supercells, with Born charges found by perturbation theory with r²SCAN.", "The strongest bonds set the cubic forces' share, which says little of a loosely held atom.", "The carriers' medians are weighted by the heat that each mode carries, and that of the free path needn't be the product of the other two. These medians follow whichever modes still carry the heat, so more scattering can raise them.", "Branches are counted from the lowest at each wavevector.", "The phonons' mesh has 2,535 wavevectors, and a listed mode's share of the heat is that of all its equivalent wavevectors together. The modes nearest Γ also stand for the longer waves that the mesh misses, so their shares, and those of the lowest frequencies, depend on the mesh. The four-phonon rates are sampled at random, so the lifetime and share of a mode that is scattered mostly that way can be far off.", "Tunnelling between branches is in the conductivity, and is left out of the shares of the heat and of the medians.", "Wavevectors q are in the reciprocal axes of the conventional cell.", "The remaining notes are on the crystal's structure and ground state.", "The gap in r²SCAN is typically 20 to 30% too narrow, by our tests."], "caution": "Some of these results are doubtful; see the notes after them.", "values": {"conductivity_W_per_m_K": 2.4, "conductivity_by_axis_W_per_m_K": {"a": 2.2, "b": 2.2, "c": 2.7}, "isotopically_pure_conductivity_W_per_m_K": 2.4, "conductivity_in_100_nm_grains_W_per_m_K": 2.1, "conductivity_by_axis_within_one_100_nm_grain_W_per_m_K": {"a": 1.8, "b": 1.8, "c": 2.6}, "frequency_below_which_heat_is_carried_in_100_nm_grains_cm-1": {"50%": 170, "90%": 294}, "percent_of_heat_by_the_lowest_three_branches_in_100_nm_grains": 29, "lattice_thermal_diffusivity_mm2_per_s": 1.3, "isochoric_heat_capacity_MJ_per_m3_K": 1.87, "heat_carriers": {"median_free_path_nm": 2.5, "median_speed_km_per_s": 3.1, "median_lifetime_ps": 0.73, "percent_of_heat_capacity_that_carries_half_the_heat": 7.4}, "frequency_below_which_heat_is_carried_cm-1": {"50%": 132, "90%": 291}, "percent_of_heat_by_frequency_cm-1": {"0 to 50": 29, "50 to 100": 13, "100 to 150": 12, "150 to 200": 11, "200 to 250": 16, "250 to 300": 13, "300 to 350": 4, "over 350": 3}, "percent_of_heat_by_branch": {"1": 15, "2": 10, "3": 13, "4": 7, "5": 5, "6": 3, "7 to 15": 46}, "modes_that_carry_the_most_heat": [{"branch": 1, "at": "q = (1/13, 0, 0)", "equivalent_wavevectors": 4, "frequency_cm-1": 16, "speed_km_per_s": 3.1, "lifetime_ps": 150, "percent_of_heat": 7.5}, {"branch": 3, "at": "q = (1/13, 1/13, 0)", "equivalent_wavevectors": 4, "frequency_cm-1": 39, "speed_km_per_s": 4.9, "lifetime_ps": 19, "percent_of_heat": 2.1}, {"branch": 3, "at": "q = (1/13, 0, 0)", "equivalent_wavevectors": 4, "frequency_cm-1": 29, "speed_km_per_s": 5.4, "lifetime_ps": 12, "percent_of_heat": 1.9}, {"branch": 3, "at": "q = (1/13, 0, 1/15)", "equivalent_wavevectors": 8, "frequency_cm-1": 41, "speed_km_per_s": 5.0, "lifetime_ps": 6.1, "percent_of_heat": 1.4}, {"branch": 3, "at": "q = (0, 0, 1/15)", "equivalent_wavevectors": 2, "frequency_cm-1": 32, "speed_km_per_s": 5.6, "lifetime_ps": 14, "percent_of_heat": 1.2}, {"branch": 2, "at": "q = (1/13, 0, 1/15)", "equivalent_wavevectors": 8, "frequency_cm-1": 27, "speed_km_per_s": 3.3, "lifetime_ps": 11, "percent_of_heat": 1.1}, {"branch": 2, "at": "q = (1/13, 1/13, 1/15)", "equivalent_wavevectors": 8, "frequency_cm-1": 31, "speed_km_per_s": 3.1, "lifetime_ps": 13, "percent_of_heat": 1.1}, {"branch": 1, "at": "q = (1/13, 0, 1/15)", "equivalent_wavevectors": 8, "frequency_cm-1": 23, "speed_km_per_s": 3.0, "lifetime_ps": 12, "percent_of_heat": 1.0}], "heat_capacity_weighted_anharmonic_linewidth_percent_of_frequency": 7.4, "cubic_forces_at_classical_thermal_displacements_percent_of_harmonic": 25, "four_phonon_percent_of_heat_carrying_phonons_scattering": 15, "tunnelling_percent_of_conductivity": 14}, "structure": {"cell": {"a": 5.106, "c": 4.153}, "sites": [["Ba", "1a", 0, 0, 0], ["Sc", "1d", 0.5, 0.5, 0.5], ["S", "2e", 0, 0.5, 0.5], ["F", "1c", 0.5, 0.5, 0]], "relaxed_in": "r²SCAN", "starting_structure": "a calculated one from the Alexandria database"}, "ground_state": {"method": "r²SCAN", "program": "dft", "energy_above_hull_meV_per_atom": 0, "magnetic_order": "none"}, "notes_on_the_results": {"notes": ["The conductivity would be 17% higher without four-phonon scattering, and unchanged in the relaxation-time approximation.", "Our own correction for the longest sound waves, which phono3py's mesh samples poorly, gives 7% of the conductivity.", "The grains' walls are taken to scatter every phonon. The conductivity in grains includes 0.33 W/(m K) of tunnelling, which was calculated again with the walls' scattering added to the modes' widths. The values by axis within one grain include tunnelling.", "Tunnelling isn't calculated again for the mean values without four-phonon scattering and with one isotope of each element, but is held at 0.33 W/(m K).", "By the fitted force constants, the lowest optical mode at Γ is 71 cm⁻¹, moving the atoms mostly perpendicular to c, with 38% of its kinetic energy on Ba, 36% on F, 15% on Sc and 12% on S; and the lowest mode of the waves that double the cell, at A, is 30 cm⁻¹, moving the atoms mostly perpendicular to c, with 63% of its kinetic energy on Ba, 19% on S and 18% on F. Under 40 cm⁻¹ the fit can be off by tens of cm⁻¹, and can hide a weak instability. A mode can be low because its atoms are heavy, so these shares needn't show which atom is held most loosely.", "At 600 K its phonons are strongly damped. Heat then also shifts their frequencies, which is left out, and can change the value by a third or more.", "A separate calculation of its harmonic spectrum, by frozen waves, found no imaginary mode at its own wavevectors."]}, "run_times": {"this_property": ["Drawing of randomly displaced supercells: 1 s on 4 vCPUs (AMD EPYC).", "r²SCAN single point, 18 runs (30 atoms): from 7 s (16 k-points) to 14 s (3×3×3 k-mesh) on 16 vCPUs (AMD EPYC), summing to 2.9 min.", "r²SCAN single point, 88 runs: from 8 s (20 atoms, 2×2×2 k-mesh) to 24 s (30 atoms, 12 k-points) on 4 vCPUs (AMD EPYC), summing to 22 min.", "r²SCAN DFPT permittivity and Born charges with their ground state (5 atoms, 128 k-points, 250-point k-mesh for the density and further k-points of its own for the field's response): 42 s on 4 vCPUs (AMD EPYC).", "phono3py and FourPhonon, phonon Boltzmann transport with three-phonon scattering and randomly sampled four-phonon processes, after a fit of force constants to given forces (5 atoms, 2,535 three-phonon q-points): 5.5 min on 16 vCPUs (AMD EPYC).", "Together these used 3.8 vCPU-hours."]}}